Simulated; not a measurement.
{"formula": "MnIn2F8", "space_group": "C2/m", "property": "lattice thermal conductivity", "of": {"temperature_K": 600}, "method": {"name": "the phonons' Boltzmann equation with three-phonon, four-phonon and isotope scattering but none by spins, and wave-like tunnelling between branches, on forces from r²SCAN+U", "program": "The DFT code, phono3py 4.13 and FourPhonon 1.3, with our own scripts for the force constants", "known_error": "In our tests near 300 K, some in PBEsol, crystals that were too anharmonic for this method or had imaginary modes came out at 0.3 to 4 times the measured value."}, "notes": ["The crystal is taken as perfectly ordered, and any mixing of its elements on one kind of site, as in a solid solution, would usually lower the conductivity, and greatly if their masses differ widely.", "The forces are those of the antiferromagnetic state that was calculated, at 0 K. Heat that the spins carry is left out, and so is their scattering of phonons. That scattering would lower the lattice's part, above all where the spins are disordered. In our test at 300 K, MnF₂, MnO and MnTe, and NiO and Fe₂O₃ with a U, came out at 0.7 to 1.4 times their measured conductivities, but Cr₂O₃ at 3.4 times.", "An element's sites are numbered in the order in which the structure lists them.", "Wavevectors q are in the reciprocal axes of the conventional cell.", "The remaining notes are on the crystal's structure and ground state.", "In our tests on five chlorides and bromides, the gap in r²SCAN with a U was up to 1.5 eV too narrow. We have tested no fluoride, whose gap may be several eV too narrow.", "r²SCAN+U can choose the wrong magnetic order, or give one to a crystal that really has none."], "caution": "Some of these results are doubtful; see the notes after them.", "values": {"conductivity_W_per_m_K": null}, "structure": {"cell": {"a": 8.867, "b": 6.678, "c": 5.153, "beta": 104.16}, "sites": [["Mn", "2a", 0, 0, 0], ["In", "4i", 0.3201, 0, 0.5631], ["F", "4i", 0.1661, 0, 0.7964], ["F", "4i", 0.4361, 0, 0.252], ["F", "8j", 0.1455, 0.1939, 0.2988]], "relaxed_in": "r²SCAN+U (U = 1.7 eV on Mn)", "starting_structure": "a calculated one from the Alexandria database"}, "ground_state": {"method": "r²SCAN+U", "program": "dft", "energy_above_hull_meV_per_atom": 21, "magnetic_order": "antiferromagnetic"}, "notes_on_the_results": {"notes": ["The conductivity isn't settled, since at 600 K the calculated widths of its phonons are on average 13.2% of their frequencies, and we trust this perturbation theory only up to 8%. Without four-phonon scattering, whose calculated rates are unsure once they are so high, the mean width would be 8.6%. The fitted force constants give no imaginary phonon.", "The solution itself came to 1.46 W/(m K), as a mean over directions. That and the figures below may be far off, and count as no values. In our tests, crystals that were too anharmonic mostly came out at 0.4 to 0.9 times their measured conductivities, but CuI at 4 times. The force constants were fitted to the forces in 64 randomly displaced supercells, with Born charges found by perturbation theory with PBEsol+U, on the crystal as relaxed in that, with a U of 3.9 eV on Mn.", "By direction, the solution came to 1.85 W/(m K) along a, 1.46 along b and 1.23 along c, and its principal values are 1.00, 1.46 and 1.92. The lowest lies 16° from the normal to a and b.", "The heat capacity is 2.96 MJ/(m³ K). In displacements as large as classical thermal motion's, the cubic forces are 28% of the harmonic ones. The strongest bonds set that figure, which says little of a loosely held atom. Over all the modes, most of which carry little heat, the phonons' widths are on average 13.2% of their frequencies, and would be 8.6% without four-phonon scattering. Four-phonon collisions make 32% of the scattering of those that carry the heat.", "Half of the heat is carried by phonons below 57 cm⁻¹, and nine tenths below 223, in a spectrum that reaches 626 and whose widest gap runs from 494 to 562. Half is carried by free paths of over 2.9 nm, in modes that hold 1.4% of the heat capacity. Half is carried by phonons that are faster than 2.4 km/s, and half by those that live longer than 1.2 ps. These medians follow whichever modes still carry the heat, so more scattering can raise them.", "By frequency, in steps of 50 cm⁻¹ from zero, the shares of the heat are 43, 30, 9, 7, 3, 1 and 2%, with 5% above 350. By branch, counted from the lowest at each wavevector, the first 6 carry 26, 26, 14, 6, 3 and 3%, and the other 27 together 23%.", "These are the 8 modes with the largest shares of the heat on this mesh of 770 wavevectors, each with its number of equivalent wavevectors, its frequency, speed and lifetime, and their joint share: branch 2 at q = (0, 1/7, 1/11), ×4, 25 cm⁻¹, 4.8 km/s, 4.3 ps, 2.9%; branch 3 at q = (1/5, 0, 0), ×2, 45 cm⁻¹, 6.1 km/s, 2.7 ps, 1.8%; branch 3 at q = (1/5, 1/7, 0), ×4, 57 cm⁻¹, 5.1 km/s, 2.1 ps, 1.6%; branch 2 at q = (1/5, 0, −1/11), ×2, 17 cm⁻¹, 2.4 km/s, 16 ps, 1.6%; branch 3 at q = (0, 1/7, 0), ×2, 42 cm⁻¹, 5.7 km/s, 2.6 ps, 1.5%; branch 2 at q = (0, 1/7, 0), ×2, 19 cm⁻¹, 2.6 km/s, 12 ps, 1.5%; branch 3 at q = (0, 1/7, 1/11), ×4, 46 cm⁻¹, 5.2 km/s, 2.0 ps, 1.5%; branch 1 at q = (1/5, 0, 0), ×2, 20 cm⁻¹, 2.5 km/s, 12 ps, 1.4%. The modes nearest Γ also stand for the longer waves that the mesh misses, so their shares, and those of the lowest frequencies, depend on the mesh. The four-phonon rates are sampled at random, so the lifetime and share of a mode that is scattered mostly that way can be far off.", "It would be 32% higher without four-phonon scattering, the same with one isotope of each element, and the same by relaxation times, which treat every collision as resisting the flow. Tunnelling between modes gives 45% of it, or 0.65 W/(m K), which is left out of the shares of the heat above. Our own correction for the longest sound waves, which phono3py's mesh samples poorly, gives 6% of the conductivity. In grains of 100 nm, whose walls scatter every phonon, it is 1.40 W/(m K), or 96% as much. That includes 0.65 W/(m K) of tunnelling, which was calculated again with the walls' scattering added to the modes' widths. Of the heat in those grains, tunnelling aside, half is carried below 59 cm⁻¹ and nine tenths below 236, and the lowest three branches carry 63%. With tunnelling, the conductivity within such a grain is 1.77 W/(m K) along a, 1.40 along b and 1.18 along c. Tunnelling isn't calculated again for the mean values without four-phonon scattering and with one isotope of each element, but is held at 0.65 W/(m K).", "By the fitted force constants, the lowest optical mode at Γ is 69 cm⁻¹, with 97% of its kinetic energy on F (57% on F1 and 39% on F3); and the lowest mode of the waves that double the cell, at q = (0, 0, 1/2), is 29 cm⁻¹, with 99% of its kinetic energy on F (57% on F1 and 41% on F3). Under 40 cm⁻¹ the fit can be off by tens of cm⁻¹, and can hide a weak instability. A mode can be low because its atoms are heavy, so these shares needn't show which atom is held most loosely.", "At 600 K its phonons are strongly damped. Heat then also shifts their frequencies, which is left out, and can change the value by a third or more.", "A separate calculation of its harmonic spectrum, by frozen waves, found no imaginary mode at its own wavevectors."]}, "run_times": {"this_property": ["Drawing of randomly displaced supercells: 3 s on 4 vCPUs (AMD EPYC).", "r²SCAN+U single point, 68 runs (spin-polarised): from 10 s (66 atoms, 4 k-points) to 57 s (110 atoms, 2×2×2 k-mesh) on 16 vCPUs (AMD EPYC), summing to 28 min.", "PBEsol+U single point (22 atoms, 36 k-points, spin-polarised): 12 s on 4 vCPUs (AMD EPYC).", "PBEsol+U single point (22 atoms, 144 k-points, spin-polarised): 11 s on 16 vCPUs (AMD EPYC).", "PBEsol+U relaxation (22 atoms, 36 k-points, spin-polarised, 6 steps): 12 s on 16 vCPUs (AMD EPYC).", "PBEsol+U single point with band energies, 2 runs (22 atoms, 144 k-points, spin-polarised): 14 s (bands at 10 k-points) and 21 s (bands at 75 k-points) on 16 vCPUs (AMD EPYC).", "PBEsol+U DFPT permittivity and Born charges with their ground state (22 atoms, 48 k-points, further k-points of its own for the field's response, spin-polarised): 38 s on 16 vCPUs (AMD EPYC).", "phono3py and FourPhonon, phonon Boltzmann transport with three-phonon scattering and randomly sampled four-phonon processes, after a fit of force constants to given forces (11 atoms, 770 three-phonon q-points): 4.3 min on 16 vCPUs (AMD EPYC).", "Together these used 9.0 vCPU-hours."]}}